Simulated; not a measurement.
{"film": "Pt", "face": "Pt(111)", "precursor": "Pt(CH3)3Cp", "co_reactants": ["(CH3)2NNH2"], "abbreviations": {"CpH": "cyclopentadiene, C5H6", "Cp": "cyclopentadienyl, C5H5"}, "about": "A calculated cycle of thermal atomic layer deposition (ALD), in growth on one face of the film itself, so it says nothing of nucleation on another material. Its values are calculated, and use a measurement only where they say so. The precursor and the process may never have been tried, and volatility wasn't calculated. * marks an adsorbed species, (g) a gas and (s) a solid. Formulas show which atoms are joined, and no multiple bonds.", "caveat": "In rev-vdW-DF2's tests of this slab with Cl, CO and an adatom, a finer k-mesh than the energies' moved an energy of adsorption by up to 0.02 eV (1.5%), a wider cell (where the site was the same) by 0.03 eV (1.7%), and more held layers by 0.04 eV (2.7%), where the percentages are of those energies' mean size.", "series": ["Thermal ALD on Pt(111) with (CH3)2NNH2, in which the metal's precursor changes", "Thermal ALD on Pt(111) from Pt(CH3)3Cp, in which the co-reactant changes", "Thermal ALD from Pt(CH3)3Cp and (CH3)2NNH2, in which the film or its face changes"], "conditions": "Pt(CH3)3Cp at 10 Pa for 2 s, then (CH3)2NNH2 at 100 Pa for 10 s, each followed by 5 s in vacuum.", "method": {"slab": "The slab was cut from the crystal at rev-vdW-DF2's lattice (a = 3.954 Å), and is 6.8 Å thick, with its lowest 50% of atoms held.", "dft": "Plane-wave PAW DFT in our DFT code. Each adsorbed fragment and each step was calculated alone on a slab about 11 to 14 Å wide. Learned potentials proposed poses and paths, and rev-vdW-DF2 gave the structures and the adsorbates' harmonic vibrations. r²SCAN+rVV10, optB88-vdW and RPBE are single points on those. optB88-vdW is close kin to rev-vdW-DF2, so their agreement shows little. RPBE has no dispersion, and can leave a molecule unbound on those structures, which acts as a false barrier to its landing, so its kinetics means little for bulky precursors.", "network": "The steps were listed by rule: the loss of each ligand, the scissions of small fragments, chosen transfers of H and of ligands, and the ways to volatile products. A step outside that list may be faster. A metal complex or silane that any of our cycles doses is taken only in the pose in which it lands, even where a step makes it on the face. Some have a form that is lower by 0.2 to about 2 eV, so such a step can be far too slow. A larger ligand breaks down only by the one or two routes that a rough search with the learned potential PET-MAD found easiest, and takes H in one order. That choice matters: for one Ru precursor, adding other cycles' carbon fragments cut the growth 7 to 600 times, and the precursor's own deposition thousands of times.", "rates": "Harmonic transition-state theory, on the adsorbates' own modes less a saddle's lowest, with those under 50 cm⁻¹ raised to that, and ideal gases with their full entropy. There's no tunnelling, and equivalent paths count once. Diffusion and a molecule's landing in its adsorbed state are assumed to have no barrier. An atom joins or leaves a solid, with no barrier, as a bare adatom. On a flat face a lone one usually lies well above the solid, so the last ligand may leave more easily at a real step or island. A metal atom can also do so with one of the face's O, as at a kink, and in a further run with one halogen. Either can give etching, which may or may not be real. Where DFT's layers of a compound film's own elements, or of Al or Zn, gather into islands, atoms also pass straight between those and the solids, which can speed etching as well as growth, though a step's values are a lone adatom's. Other atoms first have to leave theirs.", "simulation": "Our own mean-field rate equations, with 15 sites a nm² and nothing fitted to measurements, ran from the clean face for up to 100 cycles. Residues can go on building up for thousands, so even a growth that isn't marked as still changing may later fall, or stop. By-products never return, one with a metal, Si or B but no C or H leaves no faster than its vapour pressure in that functional allows (where it isn't also a reactant, and the calculated solids and 100 Pa of O2 can make it up; RPBE's is often many powers of ten above the others', and can give false etching), and the face keeps its structure. In a cycle, residues stay on top and block the face, and a solid that their chemical potentials favour is only noted. The precursor was also run by itself, on the steps that all its cycles on this face share, and once more with its metal's carbides, nitrides, oxides and phosphides free to grow and one atomic layer of the film within reach. Any carbon of its own can also become graphite, with no barrier, in a third such run, and in no other. In those three its own O, and its N except on a nitride, are crowded as its other fragments are. No other solid has a surface of its own, so the model can miss the growth of an oxide that ends a real window. The cycles ended sooner only where they repeated exactly, or were very slow to integrate. Any others are marked as still changing if their deposit varied by over 5% plus 0.005 atoms a nm² in the last 30, unless they swing. A swing's mean can depend on the time steps. Bare foreign adatoms that are under 1e-20 a site name no solid, unless the face also holds islands of them, or bare carbon chains.", "crowding": "A fragment's binding weakens as in DFT's layers of it, or of one with the same two or more atoms other than H, and steeply beyond the densest, which a small cell can make too sharp for a large ligand. Any other, and NH3, is raised by the layer's spreading pressure times its van der Waals footprint, and if it's volatile by at most its binding. Any attraction in DFT's layers is left out, unless single atoms gather into islands. A gas with a calculated vapour pressure counts as volatile above 1e-4 Pa, a sharp switch that can itself start or stop the growth. Only this cycle's own layers lend their curves, so another cycle on this face may crowd the same fragment differently. A molecule that may lie on top of the layer takes almost no room, so one that evaporates slowly can pile up past a layer. A metal complex's saddle is raised as its reactants are, and any other by the mean of its two sides. There are no hydrogen bonds between unlike species, so NH3 and H2O are hindered too much. In 5678 of our rev-vdW-DF2 calculations of a fragment or a saddle in a layer of another, made after this rule was chosen, the mean rise was 0.52 eV, and 0.80 eV by this rule, whose mean error was 0.50 eV (77% of the rises' mean size). 40% of those layers were of O, CO, Cl or F, and 75% on pure metals. A full layer can jam, since a step's products need their whole size in it, which can give a false lack of growth. Growth can be very sensitive to those sizes: making one residue 7% smaller cut one cycle's a hundredfold, and giving fragments that differ only in H their own sizes, in place of one, moved some onsets by over 200 K, in several functionals alike. The model also assumes that H crowds only H, that bare metal atoms crowd only each other, that a co-reactant's own O, N, halogen, Si, B, Al or Zn species crowd only each other (but for O beside a halide or oxide precursor), and that all the rest crowd each other. In DFT's layers those groups do crowd each other. The assumption stands in for a real layer's defects and for reactions on top of it, so the groups' amounts can add up to more than a real face holds. One further run has a single group. Where a layer was calculated in two cells, and its lone fragment binds more strongly in the wider one than in the narrower, that gain is left out, as is any smaller repulsion."}, "checks_against_measurements": ["This model missed our pass mark against published processes (70% of each outcome right, and temperatures within 50 K, better than guessing their median and 75% in order). So did an earlier version, whose cases guided its changes. It ran at its own doses, on flat faces, and is fitted to no case, but wasn't built blind to any. Growth counted, self-limited or not, at any temperature that the paper tried, unless one foreign solid stayed favoured. The figures are rev-vdW-DF2's. Its new cases are too few for a pass. Of 6 processes that grew the metal, it grew it in 3, but all of those are just old cases with one more dose. In 6 that grew an oxide or a nitride, it grew no metal, but nothing else either. For 7 precursors, its temperatures of decomposition were a mean 219 K from the published ones (42% of the absolute temperature; +162 K with its sign), or 120 K (23%; +40 K) if their carbon can become graphite, against 85 K for guessing their median. Many of the published ones are only upper bounds, and one is disputed. On the old cases, which are no test of the changes, it grew the metal in 19 of the 24 that did (RPBE in 4, and rev-vdW-DF2 in 2 if every adsorbate crowds every other), and wrongly in 3 of the 11 that didn't. It was off by 78 K (16%; +58 K) in 18 lowest reported temperatures of growth, against 47 K for guessing, and by 267 K (50%; +255 K) in 8 of decomposition, or 126 K (24%; +37 K) with graphite, against 86 K. Temperatures outside 50 to 650 °C count as those ends, and without graphite 9 of the 15 precursors didn't decompose below 650 °C. Most of the processes that grew the metal burn the ligands of Ru, Rh or Ir, and none confirms the model's growth from a chloride, or of a silicide or an aluminide.", "The model also missed our pass mark on published processes for Co, Cu, Ni, Pt, W and four nitrides, with no silicide or aluminide among them. They were listed beforehand, but the model was then changed after runs on closely related cycles, and a few weren't calculated. In rev-vdW-DF2 it grew the metal in 13 of 15 that did (7 if every adsorbate crowds every other, and 4 in RPBE), though two of those were only a Cu precursor's own decomposition. The count stayed at 13 until more of nitrogen's steps were added, which made it 14, but that came after these results had been seen, so the gain is no test. It grew the metal in just 2 of 12 more that had been set aside as poorer tests. It grew a conducting nitride in 2 of 10 that did, and only from 450 °C. Of 28 that gave an oxide, another nitride or nothing, it wrongly grew the conductor in 11 (4 with that crowding), and nothing in 14. With O₂ or O₃ as the only co-reactant, all 12 processes of Co, Cu, Ni and W really gave oxides, but it gave the metal in 7. It was off by a mean 122 K (23% of the absolute temperature; +89 K with its sign) in 11 lowest reported temperatures of growth, most of all on the nitrides, against 79 K for guessing their median. In 11 temperatures of decomposition, many only bounds and none on Cu or Ni, it was off by 264 K (51%; +264 K), or 135 K (26%; +84 K) with graphite, against 66 K. Those figures count as 650 °C the 2 that didn't grow below that, and the 7 that didn't decompose (1 with graphite).", "Against the tabulated enthalpies of 26 whole reactions of 12 precursors (halides, carbonyls and RuO₄), for each molecule of precursor, the mean absolute error was 1.57 eV (47% of the mean size) in rev-vdW-DF2, 1.59 (47%) in r²SCAN+rVV10, 1.94 (57%) in optB88-vdW and 1.76 (52%) in RPBE. Every one was too far uphill in every method, so the methods' spread doesn't show this error. VASP repeated three of them in all but RPBE, and was a further 0.05 to 0.36 eV uphill (2% to 13% of the error). In rev-vdW-DF2, 93 differences between them of over 0.3 eV (5.1 on average) were 15% off, and 95% had the right sign. So rev-vdW-DF2 missed our pass mark (0.5 eV and 15%). For 3 that burn two precursors' ligands, the mean absolute error was 5.53 eV (8.9% of the mean size) in rev-vdW-DF2, 4.46 (7.1%) in r²SCAN+rVV10, 5.67 (9.1%) in optB88-vdW and 4.88 (7.8%) in RPBE. So rev-vdW-DF2 missed our pass mark (the same).", "Against 15 barriers of small molecules on Ru, Rh, Ir and NiAl, derived from measurements (three are those of functionals that match molecular beams, one of them RPBE), the mean absolute error was 0.41 eV (46% of the mean size) in rev-vdW-DF2, 0.50 (55%) in r²SCAN+rVV10, 0.35 (39%) in optB88-vdW and 0.16 (18%) in RPBE. On average rev-vdW-DF2 put the 7 from the gas 0.56 eV (77%) too low, the 5 splittings on the surface 0.29 eV (31%) too low and the 3 recombinations 0.28 eV (22%) too high. In rev-vdW-DF2, 29 differences between them of over 0.2 eV (0.87 on average) were 58% off, and 86% had the right sign. So rev-vdW-DF2 missed our pass mark (0.2 eV and 25%, with differences under 50% off and 85% right in sign). RPBE met it. Trends between faces are barely tested. No measured case had a halogen, a precursor or a large ligand, or was on Mo or a silicide.", "Against 9 binding energies of H, O and small molecules on Ru, Rh and Ir, derived from measurements, the mean absolute error was 0.33 eV (29% of the mean size) in rev-vdW-DF2, 0.49 (43%) in r²SCAN+rVV10, 0.33 (29%) in optB88-vdW and 0.29 (25%) in RPBE. In rev-vdW-DF2, all of them were too strong. RPBE's error is mostly that of NH₃ and two alkanes, which it binds too weakly or not at all. In rev-vdW-DF2, 7 differences between them of over 0.2 eV (0.61 on average) were 25% off, and 100% had the right sign. So rev-vdW-DF2 missed our pass mark (0.2 eV and 25%, with differences under 50% off and 85% right in sign). Trends between faces are barely tested. No measured case had a halogen, a precursor or a large ligand, or was on Mo or a compound."], "this_network": {"fragments": 93, "steps": {"with a saddle": 135, "with no saddle on their lowest proposed path": 5, "with an estimated top": 4}, "layers": 13}, "how_steps_are_given": "Each functional's list is the reaction energy and the barrier (electronic, in eV), and log10 of the rate constant per second at 200, 300 and 400 °C. All are for the bare face, and count from reactants that lie apart, so crowding changes them. A rate is the constant times each reactant's coverage, and a landing's is for one site at its dose's pressure. The bonds and the prefactor are rev-vdW-DF2's, and the prefactor goes with the electronic barrier at 300 °C. The lists of fastest steps rank only scissions, chosen transfers and desorption, and not additions or most other reverse steps, which may be faster.", "cycle": {"simulation": "rev-vdW-DF2's at 500 °C", "outcome": "self-limited growth, with solid C favoured", "its last cycle's balance for each Pt atom, to two figures, without traces but with side reactions, which an endless supply of gas can make huge": "Pt(CH3)3Cp(g) + 320000 (CH3)2NNH2(g) → Pt(s) + 6.2 HN(CH3)2(g) + 320000 CH3NCH2(g) + 4 CH3NNH(g) + 22 N2H4(g) + 6.3 C2H2(g) + 40 NHNH(g) + 12000 HCN(g) + 270000 H2(g) + 84000 N2(g) + 150000 NH3(g)", "route": "One closed route along that cycle's net flows, for one unit of Pt. Others run beside it, so its net reaction needn't be the balance.", "net": {"reaction": "Pt(CH3)3Cp(g) + 8 (CH3)2NNH2(g) → Pt(s) + 8 CH3NCH2(g) + 8 HCN(g) + 15 H2(g)", "electronic energy, and free energy at 200, 300 and 400 °C with each gas at 1 bar, in eV": {"rev-vdW-DF2": [14.06, -4.92, -8.01, -11.15], "r²SCAN+rVV10": [16.33, -2.65, -5.74, -8.88], "optB88-vdW": [12.84, -6.14, -9.23, -12.37], "RPBE": [10.77, -8.21, -11.3, -14.44]}, "agreement": "The functionals agree on the sign at 300 °C, where they differ by up to 5.56 eV, or 65% of its mean size.", "by_other_methods": {"about": "Enthalpy at 298 K, partly from measurement. The gases and the solid's free atoms are in each method, in Gaussians, with rev-vdW-DF2's vibrations. The atoms condense by their elements' measured enthalpies of sublimation (CRC Handbook, 2000), and a compound forms from its elements in rev-vdW-DF2. It has no spin–orbit coupling, whose lowering of a heavy atom would put deposition further downhill. No rate or simulation uses it. Against the tabulated enthalpies of 12 reductions of gaseous halides and oxides by H₂, the mean absolute error was 0.46 eV (20% of the mean size) in ωB97M-V, 0.55 (23%) in ωB97M(2) and 0.35 (15%) in CCSD(T). So ωB97M-V missed our pass mark (0.5 eV and 15%). On the 26 reactions by which the slabs' methods were checked, the mean absolute error was 0.72 eV (21% of the mean size) in ωB97M-V, 0.85 (25%) in ωB97M(2) and 0.32 (9.4%) in CCSD(T). On the 3 that burn ligands, the mean absolute error was 1.68 eV (2.7% of the mean size) in ωB97M-V, 1.68 (2.7%) in ωB97M(2) and 0.32 (2.1%) in CCSD(T) (on the 1 that gave a value). No scored case had Rh or Ir.", "enthalpy_at_25_°C_eV": {"CCSD(T)": 8.31, "ωB97M-V": 9.67, "ωB97M(2)": 9.42}}}, "doses": [{"dose": "Pt(CH3)3Cp", "sum": "Pt(CH3)3Cp(g) + 8 N* → Pt(s) + 8 HCN(g) + 3 H2(g)", "steps": [{"step": "Pt(CH3)3Cp(g) → Pt(CH3)3(Cp)*", "rev-vdW-DF2": [-1.28, 0.0, 3.7, 3.6, 3.6], "r²SCAN+rVV10": [-1.66, 0.0, 3.7, 3.6, 3.6], "optB88-vdW": [-1.28, 0.0, 3.7, 3.6, 3.6], "RPBE": [0.25, 0.25, -4.5, -3.9, -3.4]}, {"step": "Pt(CH3)3(Cp)* → Pt(cyclo[CCHCHCHCH])(CH3)3* + H*", "rev-vdW-DF2": [-1.62, 0.56, 8.0, 8.9, 9.5], "r²SCAN+rVV10": [-1.93, 0.63, 7.3, 8.3, 9.0], "optB88-vdW": [-1.46, 0.52, 8.5, 9.3, 9.8], "RPBE": [-0.66, 0.57, 8.0, 8.8, 9.4], "bonds_at_the_saddle": "C–H 1.51 Å", "log10_prefactor": 13.8}, {"step": "Pt(cyclo[CCHCHCHCH])(CH3)3* → Pt(CH3)3* + cyclo[CCHCHCHCH]*", "rev-vdW-DF2": [-0.04, 0.33, 9.7, 10.3, 10.8], "r²SCAN+rVV10": [-0.11, 0.39, 9.1, 9.8, 10.4], "optB88-vdW": [-0.04, 0.21, 11.0, 11.4, 11.7], "RPBE": [-0.24, 0.08, 12.4, 12.5, 12.7], "bonds_at_the_saddle": "Pt–C 2.79 Å", "log10_prefactor": 13.3}, {"step": "cyclo[CCHCHCHCH]* → CHCHCHCHC*", "rev-vdW-DF2": [-0.52, 1.26, 0.5, 2.8, 4.4], "r²SCAN+rVV10": [-0.66, 1.33, -0.3, 2.1, 3.8], "optB88-vdW": [-0.46, 1.23, 0.7, 3.0, 4.5], "RPBE": [-0.45, 1.21, 1.0, 3.2, 4.7], "bonds_at_the_saddle": "C–C 2.04 Å", "log10_prefactor": 13.8}, {"step": "Pt(CH3)3* → Pt(CH3)2* + CH3*", "rev-vdW-DF2": [-0.18, 0.66, 6.1, 7.2, 8.0], "r²SCAN+rVV10": [-0.26, 0.62, 6.6, 7.6, 8.3], "optB88-vdW": [-0.16, 0.71, 5.6, 6.8, 7.7], "RPBE": [-0.17, 0.88, 3.8, 5.3, 6.4], "bonds_at_the_saddle": "Pt–C 2.17 Å", "log10_prefactor": 13.0}, {"step": "CHCHCHCHC* → CCHCHCHC* + H*", "rev-vdW-DF2": [-0.16, 0.6, 8.5, 9.4, 10.1], "r²SCAN+rVV10": [-0.11, 0.57, 8.8, 9.7, 10.3], "optB88-vdW": [-0.2, 0.63, 8.1, 9.1, 9.9], "RPBE": [-0.37, 0.58, 8.7, 9.6, 10.2], "bonds_at_the_saddle": "C–H 1.43 Å", "log10_prefactor": 14.7}, {"step": "CCHCHCHC* → CHCHCHC* + C*", "rev-vdW-DF2": [1.64, -4.7, -1.7, 0.4], "r²SCAN+rVV10": [0.42, 1.47, -2.9, -0.3, 1.6], "optB88-vdW": [0.72, 1.75, -5.9, -2.7, -0.4], "RPBE": [0.83, 1.87, -7.1, -3.7, -1.3], "bonds_at_the_saddle": "C–C 2.22 Å", "log10_prefactor": 12.7}, {"step": "CHCHCHC* → CCHCHC* + H*", "rev-vdW-DF2": [-0.17, 0.46, 9.1, 9.7, 10.2], "r²SCAN+rVV10": [-0.39, 0.29, 10.9, 11.2, 11.5], "optB88-vdW": [0.06, 0.71, 6.5, 7.6, 8.4], "RPBE": [0.11, 0.77, 5.8, 7.1, 7.9], "bonds_at_the_saddle": "C–H 1.51 Å", "log10_prefactor": 13.8}, {"step": "Pt(CH3)2* → Pt(CH3)* + CH3*", "note": "Its lowest proposed path had no saddle. Any further barrier is the height of a pose on that path over the lowest one.", "rev-vdW-DF2": [-0.04, 0.41, 8.5, 9.1, 9.6], "r²SCAN+rVV10": [-0.14, 0.34, 9.2, 9.8, 10.2], "optB88-vdW": [-0.01, 0.45, 8.0, 8.8, 9.3], "RPBE": [0.06, 0.61, 6.4, 7.4, 8.2], "log10_prefactor": 12.8}, {"step": "CCHCHC* → CHCHC* + C*", "rev-vdW-DF2": [0.48, 1.83, -5.7, -2.4, 0.0], "r²SCAN+rVV10": [0.31, 1.87, -6.2, -2.8, -0.3], "optB88-vdW": [0.5, 1.83, -5.7, -2.4, 0.0], "RPBE": [0.54, 1.85, -6.0, -2.6, -0.2], "bonds_at_the_saddle": "C–C 2.19 Å", "log10_prefactor": 13.7}, {"step": "CHCHC* → C2H2* + C*", "rev-vdW-DF2": [-0.11, 1.31, -0.1, 2.3, 3.9], "r²SCAN+rVV10": [-0.22, 1.37, -0.7, 1.8, 3.5], "optB88-vdW": [-0.08, 1.28, 0.2, 2.5, 4.1], "RPBE": [-0.05, 1.3, 0.0, 2.3, 4.0], "bonds_at_the_saddle": "C–C 2.11 Å", "log10_prefactor": 13.8}, {"step": "Pt(CH3)* → Pt* + CH3*", "note": "Its lowest proposed path had no saddle. Any further barrier is the height of a pose on that path over the lowest one.", "rev-vdW-DF2": [0.22, 5.6, 6.7, 7.5], "r²SCAN+rVV10": [0.2, 5.6, 6.8, 7.6], "optB88-vdW": [0.18, 5.6, 6.8, 7.5], "RPBE": [0.38, 0.86, 3.3, 4.8, 5.9], "log10_prefactor": 12.4}, {"step": "C2H2* → CHC* + H*", "rev-vdW-DF2": [0.66, 1.3, 0.9, 3.1, 4.7], "r²SCAN+rVV10": [0.5, 1.24, 1.6, 3.6, 5.1], "optB88-vdW": [0.78, 1.39, 0.0, 2.3, 4.0], "RPBE": [0.79, 1.39, -0.1, 2.3, 3.9], "bonds_at_the_saddle": "C–H 1.58 Å", "log10_prefactor": 14.5}, {"step": "CHC* → CH* + C*", "rev-vdW-DF2": [-0.85, 5.3, 6.5, 7.4], "r²SCAN+rVV10": [-1.0, 0.57, 6.3, 7.4, 8.1], "optB88-vdW": [-0.84, 0.76, 4.4, 5.8, 6.7], "RPBE": [-0.84, 0.81, 3.9, 5.3, 6.4], "bonds_at_the_saddle": "C–C 1.52 Å", "log10_prefactor": 12.4}, {"step": "CH3* → CH2* + H*", "times": "3", "rev-vdW-DF2": [0.09, 0.7, 5.6, 6.7, 7.5], "r²SCAN+rVV10": [-0.02, 0.63, 6.4, 7.3, 8.0], "optB88-vdW": [0.22, 0.83, 4.2, 5.6, 6.5], "RPBE": [0.28, 0.88, 3.7, 5.2, 6.2], "bonds_at_the_saddle": "C–H 1.54 Å", "log10_prefactor": 12.9}, {"step": "CH2* → CH* + H*", "times": "3", "rev-vdW-DF2": [-0.62, 0.18, 12.1, 12.3, 12.4], "r²SCAN+rVV10": [-0.77, 0.08, 13.0, 13.1, 13.1], "optB88-vdW": [-0.5, 0.28, 11.0, 11.3, 11.6], "RPBE": [-0.52, 0.27, 11.2, 11.5, 11.7], "bonds_at_the_saddle": "C–H 1.35 Å", "log10_prefactor": 13.9}, {"step": "CH* → C* + H*", "times": "4", "rev-vdW-DF2": [0.46, 1.2, 1.6, 3.6, 5.1], "r²SCAN+rVV10": [0.29, 1.1, 2.6, 4.5, 5.8], "optB88-vdW": [0.55, 1.3, 0.5, 2.8, 4.4], "RPBE": [0.61, 1.36, -0.1, 2.2, 3.9], "bonds_at_the_saddle": "C–H 1.54 Å", "log10_prefactor": 14.2}, {"step": "C* + N* → CN*", "times": "8", "rev-vdW-DF2": [0.15, 1.71, -4.8, -1.7, 0.5], "r²SCAN+rVV10": [0.35, 1.79, -5.7, -2.4, -0.1], "optB88-vdW": [0.03, 1.73, -5.1, -1.9, 0.4], "RPBE": [-0.08, 1.77, -5.5, -2.2, 0.1], "bonds_at_the_saddle": "C–N 1.68 Å", "log10_prefactor": 13.3}, {"step": "CN* + H* → HCN*", "times": "8", "rev-vdW-DF2": [-0.1, 0.88, 3.5, 5.2, 6.4], "r²SCAN+rVV10": [0.1, 0.98, 2.4, 4.3, 5.6], "optB88-vdW": [-0.22, 0.86, 3.7, 5.4, 6.5], "RPBE": [-0.24, 0.85, 3.8, 5.4, 6.5], "bonds_at_the_saddle": "C–H 1.35 Å", "log10_prefactor": 12.9}, {"step": "HCN* → HCN(g)", "times": "8", "rev-vdW-DF2": [1.12, 1.12, 5.1, 7.1, 8.5], "r²SCAN+rVV10": [1.36, 1.36, 2.6, 5.0, 6.7], "optB88-vdW": [1.07, 1.07, 5.7, 7.6, 8.9], "RPBE": [0.47, 0.47, 12.1, 12.8, 13.1], "log10_prefactor": 17.0}, {"step": "2 H* → H2*, with no saddle by assumption", "times": "3", "note": "Many starts of H2* fell apart as they relaxed on the learned potential PET-MAD, so the simulation lets it split and rejoin with no saddle, beside any path that has one. DFT didn't test that.", "reaction_energy_eV": {"rev-vdW-DF2": 0.86, "r²SCAN+rVV10": 1.13, "optB88-vdW": 0.69, "RPBE": 0.65}}, {"step": "H2* → H2(g)", "times": "3", "rev-vdW-DF2": [0.06, 0.06, 11.6, 11.6, 11.5], "r²SCAN+rVV10": [0.08, 0.08, 11.4, 11.4, 11.3], "optB88-vdW": [0.07, 0.07, 11.5, 11.5, 11.4], "RPBE": [-0.04, 0.0, 12.7, 12.4, 12.3], "log10_prefactor": 12.1}, {"step": "Pt* → Pt(s)", "reaction_energy_eV": {"rev-vdW-DF2": -1.16, "r²SCAN+rVV10": -1.13, "optB88-vdW": -1.11, "RPBE": -1.03}}]}, {"dose": "(CH3)2NNH2", "sum": "8 (CH3)2NNH2(g) → 8 CH3NCH2(g) + 12 H2(g) + 8 N*", "steps": [{"step": "(CH3)2NNH2(g) → (CH3)2NNH2*", "times": "8", "rev-vdW-DF2": [-1.74, 0.0, 5.0, 5.0, 4.9], "r²SCAN+rVV10": [-1.99, 0.0, 5.0, 5.0, 4.9], "optB88-vdW": [-1.76, 0.0, 5.0, 5.0, 4.9], "RPBE": [-0.61, 0.0, 5.0, 5.0, 4.9]}, {"step": "(CH3)2NNH2* → N(CH3)2* + NH2*", "times": "8", "note": "Its lowest proposed path had no saddle. Any further barrier is the height of a pose on that path over the lowest one.", "rev-vdW-DF2": [-0.33, 0.59, 8.9, 9.9, 10.7], "r²SCAN+rVV10": [-0.56, 0.58, 8.9, 10.0, 10.7], "optB88-vdW": [-0.28, 0.57, 9.0, 10.0, 10.8], "RPBE": [0.02, 0.77, 6.9, 8.3, 9.3], "log10_prefactor": 15.1}, {"step": "N(CH3)2* → CH3NCH2* + H*", "times": "8", "rev-vdW-DF2": [-0.47, 0.41, 10.4, 10.9, 11.3], "r²SCAN+rVV10": [-0.62, 0.45, 9.9, 10.5, 11.0], "optB88-vdW": [-0.36, 0.42, 10.2, 10.8, 11.2], "RPBE": [-0.33, 0.36, 10.9, 11.3, 11.7], "bonds_at_the_saddle": "C–H 1.44 Å", "log10_prefactor": 14.5}, {"step": "CH3NCH2* → CH3NCH2(g)", "times": "8", "rev-vdW-DF2": [1.63, 1.63, 1.8, 4.7, 6.7], "r²SCAN+rVV10": [1.99, 1.99, -2.1, 1.5, 3.9], "optB88-vdW": [1.55, 1.55, 2.6, 5.3, 7.2], "RPBE": [0.46, 0.46, 13.0, 13.1, 13.1], "log10_prefactor": 19.0}, {"step": "NH2* → NH* + H*", "times": "8", "rev-vdW-DF2": [-0.1, 1.15, 2.6, 4.5, 5.8], "r²SCAN+rVV10": [-0.23, 1.11, 3.1, 4.9, 6.1], "optB88-vdW": [-0.01, 1.23, 1.9, 3.9, 5.3], "RPBE": [0.03, 1.28, 1.2, 3.4, 4.9], "bonds_at_the_saddle": "N–H 1.42 Å", "log10_prefactor": 14.7}, {"step": "NH* → H* + N*", "times": "8", "rev-vdW-DF2": [0.35, 1.31, 1.0, 3.2, 4.7], "r²SCAN+rVV10": [0.29, 1.35, 0.5, 2.8, 4.4], "optB88-vdW": [0.41, 1.35, 0.5, 2.8, 4.4], "RPBE": [0.37, 1.31, 1.0, 3.2, 4.7], "bonds_at_the_saddle": "N–H 1.48 Å", "log10_prefactor": 14.7}, {"step": "2 H* → H2*, with no saddle by assumption", "times": "12", "values": "as above"}, {"step": "H2* → H2(g)", "times": "12", "values": "as above"}]}]}, "competing_reactions": {"fastest_steps_of_each_reactant_and_ligand": {"Pt(CH3)3(Cp)*": [{"step": "Pt(CH3)3(Cp)* → Pt(cyclo[CCHCHCHCH])(CH3)3* + H*", "values": "as above"}, {"step": "Pt(CH3)3(Cp)* → Pt(CH3)3* + (Cp)*", "note": "Its top isn't a converged saddle, but is held where a learned potential's was.", "rev-vdW-DF2": [-2.43, 0.56, 7.5, 8.5, 9.1], "r²SCAN+rVV10": [-2.7, 0.49, 8.2, 9.1, 9.6], "optB88-vdW": [-2.38, 0.6, 7.0, 8.1, 8.8], "RPBE": [-1.78, 0.92, 3.7, 5.3, 6.4], "log10_prefactor": 13.4}, {"step": "Pt(CH3)3(Cp)* + H* → Pt(CH3)3* + CpH*", "note": "Its top isn't a converged saddle, but is held where a learned potential's was.", "rev-vdW-DF2": [-2.26, 6.8, 8.1, 8.9], "r²SCAN+rVV10": [-2.42, 0.7, 6.6, 7.9, 8.8], "optB88-vdW": [-2.32, 0.7, 6.6, 7.9, 8.8], "RPBE": [-1.77, 0.79, 5.6, 7.0, 8.1], "log10_prefactor": 14.0}, {"step": "Pt(CH3)3(Cp)* → Pt(CH3)3Cp(g)", "rev-vdW-DF2": [1.28, 1.28, 4.8, 7.1, 8.7], "r²SCAN+rVV10": [1.66, 1.66, 0.8, 3.8, 5.8], "optB88-vdW": [1.28, 1.28, 4.8, 7.1, 8.7], "RPBE": [-0.25, 0.0, 13.0, 13.1, 13.1], "log10_prefactor": 18.4}], "(CH3)2NNH2*": [{"step": "(CH3)2NNH2* → N(CH3)2* + NH2*", "values": "as above"}, {"step": "(CH3)2NNH2* → CH3N(CH3)NH* + H*", "rev-vdW-DF2": [-0.01, 0.88, 4.0, 5.4, 6.4], "r²SCAN+rVV10": [-0.28, 0.82, 4.7, 6.0, 6.9], "optB88-vdW": [0.12, 0.92, 3.6, 5.1, 6.1], "RPBE": [0.44, 1.17, 0.9, 2.9, 4.2], "bonds_at_the_saddle": "N–H 1.64 Å", "log10_prefactor": 13.2}, {"step": "(CH3)2NNH2* → (CH3)2NNH2(g)", "rev-vdW-DF2": [1.74, 1.74, -0.5, 2.6, 4.7], "r²SCAN+rVV10": [1.99, 1.99, -3.1, 0.4, 2.8], "optB88-vdW": [1.76, 1.76, -0.7, 2.4, 4.5], "RPBE": [0.61, 0.61, 11.6, 12.6, 13.1], "log10_prefactor": 17.9}], "CH3*": [{"step": "CH3* → CH2* + H*", "values": "as above"}, {"step": "CH3* → CH3(g)", "rev-vdW-DF2": [2.28, 2.28, -7.2, -3.2, -0.5], "r²SCAN+rVV10": [2.24, 2.24, -6.8, -2.9, -0.2], "optB88-vdW": [2.25, 2.25, -6.9, -3.0, -0.3], "RPBE": [1.75, 1.75, -1.6, 1.4, 3.5], "log10_prefactor": 16.8}], "(Cp)*": [{"step": "(Cp)* → cyclo[CCHCHCHCH]* + H*", "rev-vdW-DF2": [0.78, 1.35, 0.6, 2.9, 4.5], "r²SCAN+rVV10": [0.66, 1.3, 1.1, 3.3, 4.9], "optB88-vdW": [0.89, 1.45, -0.5, 2.0, 3.7], "RPBE": [0.88, 1.46, -0.6, 1.9, 3.7], "bonds_at_the_saddle": "C–H 1.68 Å", "log10_prefactor": 14.7}, {"step": "(Cp)* → CHCHCHCHCH*", "rev-vdW-DF2": [0.36, 1.44, -1.4, 1.2, 3.0], "r²SCAN+rVV10": [0.25, 1.44, -1.5, 1.1, 3.0], "optB88-vdW": [0.42, 1.52, -2.2, 0.5, 2.4], "RPBE": [0.45, 1.54, -2.5, 0.3, 2.2], "bonds_at_the_saddle": "C–C 2.06 Å", "log10_prefactor": 13.8}]}, "the_precursor_alone": {"about": "One dose and purge of the precursor on the clean face at 400 °C, in rev-vdW-DF2's simulation.", "gases_given_off_less_taken_up_per_nm2": {"H2(g)": 9.4, "Pt(CH3)3Cp(g)": -2.0, "CH4(g)": 0.28}, "left_on_each_nm2": {"CCHCHC*": 3.2, "CCHCHCHC*": 0.57, "C*": 0.14}, "one_of_its_routes": "Pt(CH3)3Cp(g) → Pt(s) + CCHCHCHC* + 3/4 CCHCHC* + 19/4 H2(g)", "steps": [{"step": "Pt(CH3)3Cp(g) → Pt(CH3)3(Cp)*", "values": "as above"}, {"step": "Pt(CH3)3(Cp)* → Pt(cyclo[CCHCHCHCH])(CH3)3* + H*", "values": "as above"}, {"step": "Pt(cyclo[CCHCHCHCH])(CH3)3* → Pt(CH3)3* + cyclo[CCHCHCHCH]*", "values": "as above"}, {"step": "cyclo[CCHCHCHCH]* → CHCHCHCHC*", "values": "as above"}, {"step": "Pt(CH3)3* → Pt(CH3)2* + CH3*", "values": "as above"}, {"step": "CHCHCHCHC* → CCHCHCHC* + H*", "values": "as above"}, {"step": "Pt(CH3)2* → Pt(CH3)* + CH3*", "values": "as above"}, {"step": "Pt(CH3)* → Pt* + CH3*", "values": "as above"}, {"step": "CH3* → CH2* + H*", "times": "3", "values": "as above"}, {"step": "CH2* → CH* + H*", "times": "3", "values": "as above"}, {"step": "CH* → C* + H*", "times": "9/4", "values": "as above"}, {"step": "CH* + C* → CHC*", "times": "3/4", "rev-vdW-DF2": [0.85, 1.52, -3.2, -0.4, 1.6], "r²SCAN+rVV10": [1.0, 1.57, -3.8, -0.9, 1.2], "optB88-vdW": [0.84, 1.59, -4.0, -1.1, 1.0], "RPBE": [0.84, 1.65, -4.6, -1.5, 0.6], "bonds_at_the_saddle": "C–C 1.52 Å", "log10_prefactor": 13.0}, {"step": "CHC* + H* → C2H2*", "times": "3/4", "rev-vdW-DF2": [-0.66, 5.6, 6.9, 7.7], "r²SCAN+rVV10": [-0.5, 0.74, 4.6, 6.0, 7.0], "optB88-vdW": [-0.78, 0.61, 5.9, 7.1, 8.0], "RPBE": [-0.79, 0.6, 6.1, 7.2, 8.0], "bonds_at_the_saddle": "C–H 1.58 Å", "log10_prefactor": 12.5}, {"step": "C2H2* + C* → CHCHC*", "times": "3/4", "rev-vdW-DF2": [0.11, 1.41, -1.6, 1.0, 2.8], "r²SCAN+rVV10": [0.22, 1.59, -3.5, -0.6, 1.5], "optB88-vdW": [0.08, 1.36, -1.1, 1.4, 3.2], "RPBE": [0.05, 1.35, -0.9, 1.5, 3.3], "bonds_at_the_saddle": "C–C 2.11 Å", "log10_prefactor": 13.4}, {"step": "CHCHC* + C* → CCHCHC*", "times": "3/4", "rev-vdW-DF2": [-0.48, 1.35, -1.1, 1.4, 3.2], "r²SCAN+rVV10": [-0.31, 1.56, -3.3, -0.5, 1.5], "optB88-vdW": [-0.5, 1.33, -0.9, 1.5, 3.3], "RPBE": [-0.54, 1.31, -0.7, 1.7, 3.4], "bonds_at_the_saddle": "C–C 2.19 Å", "log10_prefactor": 13.3}, {"step": "2 H* → H2*, with no saddle by assumption", "times": "19/4", "values": "as above"}, {"step": "H2* → H2(g)", "times": "19/4", "values": "as above"}, {"step": "Pt* → Pt(s)", "values": "as above"}]}, "by_thermodynamics": {"about": "Each reactant's most favourable overall reaction by itself or with the film, whatever its rate, among the calculated solids and this network's gases, by rev-vdW-DF2's free energy at 300 °C.", "Pt(CH3)3Cp": {"reaction": "Pt(CH3)3Cp(g) → Pt(s) + 9/2 C(s) + 7/2 CH4(g)", "electronic energy, and free energy at 200, 300 and 400 °C with each gas at 1 bar, in eV": {"rev-vdW-DF2": [-4.91, -6.23, -6.48, -6.71], "r²SCAN+rVV10": [-5.05, -6.37, -6.62, -6.85], "optB88-vdW": [-4.97, -6.28, -6.53, -6.77], "RPBE": [-4.32, -5.64, -5.89, -6.12]}, "agreement": "The functionals agree on the sign at 300 °C, where they differ by up to 0.73 eV, or 11% of its mean size."}, "(CH3)2NNH2": {"reaction": "(CH3)2NNH2(g) → N2(g) + 2 CH4(g)", "electronic energy, and free energy at 200, 300 and 400 °C with each gas at 1 bar, in eV": {"rev-vdW-DF2": [-1.71, -3.26, -3.54, -3.81], "r²SCAN+rVV10": [-1.76, -3.32, -3.59, -3.87], "optB88-vdW": [-1.83, -3.38, -3.66, -3.94], "RPBE": [-2.3, -3.86, -4.13, -4.41]}, "agreement": "The functionals agree on the sign at 300 °C, where they differ by up to 0.59 eV, or 16% of its mean size."}}, "decomposition_in_the_gas": {"method": "Single points in Gaussian bases in our DFT code, on PBE0-D3(BJ) structures, for the single steps that a search with the learned potential OrbMol-v2 found likeliest. Saddles have transition-state theory's rates, and bonds that break without one a ceiling, from rejoining at every collision. The rates are for 10 Pa of the vapour in 100 Pa of N2, and are forward ones alone, so less is lost where the products rejoin. Surfaces, chains and routes of several steps aren't counted, and can be far faster. Against 5 measured rates of silanes' and aluminium alkyls' eliminations at high pressure, the rates were off by a mean factor of 18.1 in ωB97M-V, 19.8 in PBE0-D3(BJ) and 86.0 in r²SCAN-D4. As free-energy barriers, in ωB97M-V, 8 differences between them of over 0.2 eV (0.68 on average) were 29% off, and 100% had the right sign. So ωB97M-V missed our pass mark (tenfold, with differences under 50% off and 85% right in sign). No transition metal's rate was checked, nor the slowing at low pressure. These rates aren't in the simulation.", "Pt(CH3)3Cp": {"fastest_at_400_°C": "Pt(CH3)3Cp → Pt(CH3)2Cp + CH3", "doubts": ["The total lacks Pt(CH3)3Cp → Pt(cyclo[CCHCHCHCH])(CH3)2 + CH4, which has no rate but may be faster."], "log10 of a ceiling on the calculated channels' forward rate per second at 200, 300 and 400 °C": {"ωB97M-V": [-4.9, -0.8, 2.1], "PBE0-D3(BJ)": [-4.5, -0.5, 2.4], "r²SCAN-D4": [-3.4, 0.5, 3.2], "ωB97M(2)": [-6.5, -2.1, 1.0], "CCSD(T)": [-6.0, -1.7, 1.3]}}, "(CH3)2NNH2": {"fastest_at_400_°C": "(CH3)2NNH2 → N(CH3)2 + NH2", "log10 of a ceiling on the calculated channels' forward rate per second at 200, 300 and 400 °C": {"ωB97M-V": [-9.6, -4.9, -1.7], "PBE0-D3(BJ)": [-8.5, -4.0, -1.1], "r²SCAN-D4": [-6.3, -2.5, 0.1], "ωB97M(2)": [-10.2, -5.3, -2.0], "CCSD(T)": [-9.4, -4.7, -1.6]}}}}, "simulated_growth": {"about": "Simulated every 25 °C. Growth is the metal's atoms a nm² in the last cycle, and counts from 0.15. It's unlimited, as in chemical vapour deposition, if it's over 30 or if a dose of the precursor by itself still deposits over a quarter as much after 200 to 1,900 s of it, on the shared steps, which lack any traps or routes that this cycle's add. That deposit may then still be changing, by tenfold or more. What one reactant deposits otherwise is named at about that share, and etching is a net loss of the metal. Such rates assume an endless supply of gas. Self-limited growth needn't be saturated, since the cycle may clear the residues that stop a reactant by itself. A window is where growth is self-limited, the metal's share of the deposit is within 9 at.% of the film's, the precursor doesn't go on depositing with its residues, and no foreign solid is named. One is named only if it's favoured at the end of every dose (in unlimited growth, of the precursor's), among the elements and the incomplete set of compounds, nearly all binary, that were calculated. The face also has to hold over one atom a nm² of each of its foreign elements, even if only in whole ligands, so a solid may be favoured within a window too. Of several, the one that gains most for each of its atoms is named, though another may be more stable. All four functionals put every checked deposition from a halide, a carbonyl or RuO4 too far uphill, by about half of its enthalpy's mean size, so a lack of growth, or etching, may be false even where they agree.", "doubt": "As the precursor lands, a ligand already lets go of much of its hold on the metal, so its binding includes that, and its first barriers aren't those of the whole molecule. Whether a search finds such a form is partly chance, and can make similar precursors' binding differ by over 2 eV. The precursor's carbon has no sink in the model's main runs, so any that stays shuts the face, and limits the growth by assumption. A lack of deposition by the precursor alone, or a window's upper end, is therefore no sign that it's stable. In the other limit, if its carbon can also become graphite with no barrier, which may be too easy, the precursor alone first goes on depositing at 425 °C in rev-vdW-DF2. Only bare C atoms and chains become graphite, so any other fragments can jam the face, and delay that by over 100 K.", "rev-vdW-DF2": {"outcomes": {"50 to 475 °C": "no growth of Pt, with solid C favoured", "500 to 650 °C": "self-limited growth, with solid C favoured"}, "°C": [100, 150, 200, 250, 300, 350, 400], "Pt in a cycle": [0, 0, 0, 0, 0, 0, 0], "Pt from the precursor alone, with no sink for its carbon": [0.0077, 0.011, 0.0077, 0, 0, 0, 0], "Pt from the precursor alone, if its residues can form solids, and its carbon graphite, with no barrier": [0.017, 0.027, 0.0063, 0, 0, 0.014, 0], "C left in broken ligands by its first dose": [4.6, 3.4, 5.6, 12, 15, 16, 16], "at_400_°C_where_the_cycles_give_no_growth": {"left_on_each_nm2": {"CCHCHC*": 4.5, "N*": 3.7}, "most_limiting_step": "CHCHC* → C2H2* + C*, in the dose and purge of Pt(CH3)3Cp. Its barrier on the bare face is 1.31 eV. Made ten times faster both ways, it raises the growth a few cycles later from 1.8e-05 to 3.6e-05, the most of 3 tried that pile up no residue. Over the last 20 of 200 more cycles the mean growth is 0.0001 with that haste, and 1e-05 without."}}, "r²SCAN+rVV10": {"outcomes": {"50 to 550 °C": "no growth of Pt, with solid C favoured", "575 to 650 °C": "self-limited growth, with solid C favoured"}, "°C": [100, 150, 200, 250, 300, 350, 400], "Pt in a cycle": [0, 0, 0, 0, 0, 0, 0], "Pt from the precursor alone, with no sink for its carbon": [0.013, 0, 0, 0, 0, 0, 0], "Pt from the precursor alone, if its residues can form solids, and its carbon graphite, with no barrier": [0.028, 0.099, 0.014, 0, 0.026, 0.011, 0], "C left in broken ligands by its first dose": [3.9, 4.2, 7.0, 13, 16, 16, 17], "at_400_°C_where_the_cycles_give_no_growth": {"left_on_each_nm2": {"N*": 4.9, "CCHCHC*": 4.5}, "most_limiting_step": "The face is still slowly filling with C, of which the doses remove less than they bring."}}, "optB88-vdW": {"outcomes": {"50 to 450 °C": "no growth of Pt, with solid C favoured", "475 to 650 °C": "self-limited growth, with solid C favoured"}, "°C": [100, 150, 200, 250, 300, 350, 400], "Pt in a cycle": [0, 0, 0, 0, 0, 0, 0], "Pt from the precursor alone, with no sink for its carbon": [0.011, 0, 0, 0, 0, 0, 0.0087], "Pt from the precursor alone, if its residues can form solids, and its carbon graphite, with no barrier": [0.01, 0, 0.0058, 0.02, 0, 0, 0.0066], "C left in broken ligands by its first dose": [7.6, 4.7, 8.1, 14, 17, 16, 16], "at_400_°C_where_the_cycles_give_no_growth": {"left_on_each_nm2": {"CCHCHC*": 4.4, "N*": 3.5, "CCHCHCHC*": 0.059}, "most_limiting_step": "The face is still slowly filling with C, of which the doses remove less than they bring."}}, "RPBE": {"outcomes": {"50 to 650 °C": "no growth of Pt"}, "°C": [100, 150, 200, 250, 300, 350, 400], "Pt in a cycle": [0, 0, 0, 0, 0, 0, 0], "Pt from the precursor alone, with no sink for its carbon": [0, 0, 0, 0, 0, 0, 0], "Pt from the precursor alone, if its residues can form solids, and its carbon graphite, with no barrier": [0, 0, 0, 0, 0, 0, 0], "C left in broken ligands by its first dose": [0, 0, 0, 0, 0, 0, 0], "at_400_°C_where_the_cycles_give_no_growth": {"left_on_each_nm2": {"N*": 3.0}, "most_limiting_step": "Pt(CH3)3(Cp)* → Pt(cyclo[CCHCHCHCH])(CH3)3* + H*, in the dose and purge of Pt(CH3)3Cp. Its barrier on the bare face is 0.57 eV. Made ten times faster both ways, it raises the growth a few cycles later from 2.1e-06 to 2.1e-05, the most of 70 tried that pile up no residue. Over the last 20 of 200 more cycles the mean growth is 2.1e-05 with that haste, and 2.1e-06 without."}}, "rev-vdW-DF2, if every adsorbate crowds every other": {"50 to 475 °C": "no growth of Pt, with solid C favoured", "500 to 525 °C": "self-limited growth, with solid C favoured", "550 to 650 °C": "self-limited growth"}}, "one_simulated_cycle": {"about": "Cycle 4 of rev-vdW-DF2's simulation at 500 °C, on each nm². Only the largest amounts are given.", "doses": [{"dose": "Pt(CH3)3Cp", "gases_given_off_less_taken_up": {"HCN(g)": 1.1, "H2(g)": 0.51, "Pt(CH3)3Cp(g)": -0.16, "N2(g)": 0.015}, "left_after_its_purge": {"CCHCHC*": 4.4, "N*": 1.4}}, {"dose": "(CH3)2NNH2", "gases_given_off_less_taken_up": {"(CH3)2NNH2(g)": -52000, "CH3NCH2(g)": 51000, "H2(g)": 44000, "NH3(g)": 24000, "N2(g)": 14000, "HCN(g)": 2000, "NHNH(g)": 6.4}, "left_after_its_purge": {"CCHCHC*": 4.3, "N*": 2.3, "CN*": 0.19}}]}, "simulated_window_up_to_400_°C": {"rev-vdW-DF2": "none", "r²SCAN+rVV10": "none", "optB88-vdW": "none", "RPBE": "none", "agreement": "No functional has one.", "rev-vdW-DF2, if every adsorbate crowds every other": "none"}}